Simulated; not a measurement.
{"formula": "RbKVSeS2", "space_group": "C2/m", "property": "electric field gradients and quadrupole couplings", "method": {"name": "r²SCAN+rVV10", "program": "dft", "known_error": "In our tests on 74 crystals, 83 quadrupole couplings of various elements lay typically 10% from the measured ones, and within 25% four times in five, though small ones can be far off."}, "notes": ["The gradients are for atoms at rest. Vzz is the tensor's principal value of largest size. A coupling is the size of eQVzz/h, for the isotope's tabulated quadrupole moment Q (Stone, IAEA, INDC(NDS)-0833, 2021). A site's number counts its element's sites in the structure's order."], "caution": "The crystal's structure or ground state is in some doubt; see the notes after the results.", "structure": {"cell": {"a": 13.327, "b": 6.904, "c": 9.602, "beta": 127.22}, "sites": [["Rb", "4i", 0.2008, 0, 0.8114], ["K", "4i", 0.4119, 0, 0.6485], ["V", "4i", 0.1084, 0, 0.169], ["Se", "4i", 0.3061, 0, 0.2404], ["S", "4g", 0, 0.254, 0], ["S", "4i", 0.1112, 0, 0.3939]], "relaxed_in": "r²SCAN+rVV10", "starting_structure": "a calculated one from the Open Quantum Materials Database"}, "values": {"sites": {"Rb": {"Vzz_1e21_V_per_m2": 2.04, "asymmetry": 0.09, "isotope": "87Rb", "quadrupole_coupling_size_MHz": 6.59, "highest_NQR_line_MHz": 3.3}, "K": {"Vzz_1e21_V_per_m2": -1.02, "asymmetry": 0.21, "isotope": "39K", "quadrupole_coupling_size_MHz": 1.48, "highest_NQR_line_MHz": 0.746}, "V": {"Vzz_1e21_V_per_m2": 6.11, "asymmetry": 0.5, "Vzz_axis": "at 37° to its shortest bond (to S)", "isotope": "51V", "quadrupole_coupling_size_MHz": 7.69, "highest_NQR_line_MHz": 1.6}, "Se": {"Vzz_1e21_V_per_m2": -3.7, "asymmetry": 0.31}, "S1": {"Vzz_1e21_V_per_m2": -1.96, "asymmetry": 0.68, "isotope": "33S", "quadrupole_coupling_size_MHz": 3.29, "highest_NQR_line_MHz": 1.77}, "S2": {"Vzz_1e21_V_per_m2": 2.0, "asymmetry": 0.49, "isotope": "33S", "quadrupole_coupling_size_MHz": 3.35, "highest_NQR_line_MHz": 1.74}}}, "ground_state": {"method": "r²SCAN+rVV10", "program": "dft", "energy_above_hull_meV_per_atom": 3, "magnetic_order": "none"}, "notes_on_the_results": {"notes": ["By Löwdin's projections, V's d orbitals hold 3.79 electrons, and dxy + dx²−y² − (dxz + dyz)/2 − dz² is +0.46, with z along the axis of Vzz. These counts move charge from anions to cations, so they compare only between sites with like neighbours, and to about 0.03 electron. A positive imbalance makes Vzz more positive, but uneven p orbitals, which aren't counted, often outweigh it.", "The remaining notes are on the crystal's structure and ground state.", "The crystal's relaxation began in space group P-1 with 12 atoms in the primitive cell, and ended within 0.03 Å of the higher symmetry of space group C2/m.", "At its size, the gap in r²SCAN+rVV10 is typically 20 to 40% too narrow, by our tests, and can be under half the real one."]}, "run_times": {"this_property": ["r²SCAN+rVV10 single point with electric field gradients (12 atoms, 120 k-points): 12 s on 16 vCPUs (AMD EPYC).", "r²SCAN+rVV10 single point (12 atoms, 120 k-points): 18 s on 16 vCPUs (AMD EPYC).", "Together these used 8.0 vCPU-minutes."]}}